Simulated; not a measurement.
{"formula": "C15H14CuIN6O2", "space_group": "P-1", "property": "orbital make-up of the electronic states", "method": {"name": "r²SCAN+rVV10, with Löwdin's projections of the states", "program": "our DFT code", "known_error": "In our tests on 61 crystals, our DFT code and VASP agreed within 0.05 eV on a centre and 1 point on a share nine times in ten, but another choice of orbitals often changes a share by 10 to 60% of itself, and typically moves a centre by 0.1 eV, or by 0.3 for an early metal's d and 0.7 for a metal's p."}, "notes": ["Our DFT code projects the states on free atoms' orbitals, made orthogonal by Löwdin's method, and our own script averages over energy, so counts and shares are approximate.", "A shell's centre is the mean energy of the middle 80% of its filled states, over all its element's atoms, and its marks are the means around their 10% and 90% points. Its count includes its share of the bonds, so a formally empty shell has one too.", "Energies are from the valence-band top, and states are counted down to −12 eV. A shell may have gaps between its marks, so its centre is a mean and needn't be a level. Weight in a distant band can pull a mark far out, and the centre too.", "The shares of the highest filled and the lowest empty state are means over any states that are degenerate with them. Those within 0.3 eV can differ, since a flatter band nearby can outweigh that state.", "The rest of the states lies in shells that aren't named, such as most elements' outer s, or in no orbital, as between the atoms. Most metals' empty p shells aren't projected on, so their neighbours' counts and shares take in part of that weight.", "These states are calculated without spin–orbit coupling, which would split I 5p.", "The remaining notes are on the crystal's structure and ground state.", "r²SCAN+rVV10 puts Cu's and Ag's filled d levels too high, so such a compound's gap is typically 0.6 to 1.1 eV too narrow, and can close."], "caution": "Some of these results are doubtful; see the notes after them.", "structure": {"cell": {"a": 9.553, "b": 9.859, "c": 10.124, "alpha": 101.79, "beta": 96.07, "gamma": 116}, "sites": [["Cu", "2i", 0.0997, 0.1463, 0.103], ["C", "2i", 0.13, 0.7169, 0.9163], ["C", "2i", 0.1443, 0.5849, 0.8512], ["C", "2i", 0.1623, 0.7676, 0.3492], ["C", "2i", 0.22, 0.8783, 0.4933], ["C", "2i", 0.2526, 0.8388, 0.0226], ["C", "2i", 0.2774, 0.5654, 0.8891], ["C", "2i", 0.2864, 0.8202, 0.5981], ["C", "2i", 0.3104, 0.3285, 0.5847], ["C", "2i", 0.3128, 0.4606, 0.5563], ["C", "2i", 0.387, 0.8228, 0.0577], ["C", "2i", 0.3993, 0.6888, 0.9923], ["C", "2i", 0.4337, 0.338, 0.6825], ["C", "2i", 0.4298, 0.3857, 0.2742], ["C", "2i", 0.4355, 0.5204, 0.2455], ["C", "2i", 0.4452, 0.6029, 0.6303], ["O", "2i", 0.0267, 0.6241, 0.357], ["O", "2i", 0.4234, 0.8124, 0.5523], ["N", "2i", 0.0079, 0.501, 0.7506], ["N", "2i", 0.0121, 0.2979, 0.1487], ["N", "2i", 0.0823, 0.427, 0.251], ["N", "2i", 0.316, 0.2301, 0.2247], ["N", "2i", 0.365, 0.1459, 0.2816], ["N", "2i", 0.4924, 0.7556, 0.6344], ["H", "2i", 0.1209, 0.8141, 0.2737], ["H", "2i", 0.1224, 0.8955, 0.5273], ["H", "2i", 0.2107, 0.214, 0.5305], ["H", "2i", 0.2002, 0.7025, 0.5993], ["H", "2i", 0.22, 0.4539, 0.4799], ["H", "2i", 0.2532, 0.7373, 0.3176], ["H", "2i", 0.2422, 0.941, 0.0723], ["H", "2i", 0.2845, 0.4612, 0.8395], ["H", "2i", 0.3118, 0.9924, 0.4898], ["H", "2i", 0.3262, 0.9006, 0.7022], ["H", "2i", 0.3411, 0.5126, 0.1703], ["H", "2i", 0.4238, 0.2305, 0.7021], ["H", "2i", 0.4876, 0.9165, 0.1367], ["H", "2i", 0.5089, 0.6841, 0.0237], ["I", "2i", 0.1161, 0.1013, 0.8408]], "relaxed_in": "r²SCAN+rVV10", "starting_structure": "a measured one from the Crystallography Open Database"}, "values": {"filled_shells": {"Cu 3d": {"electrons_per_atom": 9.8, "centre_eV": -0.91, "lower_mark_eV": -2.9, "upper_mark_eV": -0.1}, "C 2p": {"electrons_per_atom": 2.6, "centre_eV": -6.24, "lower_mark_eV": -9.7, "upper_mark_eV": -2.7}, "O 2p": {"electrons_per_atom": 3.8, "centre_eV": -5.97, "lower_mark_eV": -10.0, "upper_mark_eV": -3.4}, "N 2p": {"electrons_per_atom": 2.6, "centre_eV": -6.01, "lower_mark_eV": -9.8, "upper_mark_eV": -2.7}, "H 1s": {"electrons_per_atom": 0.6, "centre_eV": -6.9, "lower_mark_eV": -10.3, "upper_mark_eV": -4.5}, "I 5p": {"electrons_per_atom": 5.6, "centre_eV": -2.22, "lower_mark_eV": -3.5, "upper_mark_eV": -0.3}}, "shares_within_0.3_eV_of_the_valence_band_top_percent": {"Cu 3d": 69, "I 5p": 18, "N 2p": 6, "C 2p": 1, "the rest": 5}, "shares_within_0.3_eV_of_the_conduction_band_bottom_percent": {"N 2p": 50, "C 2p": 43, "Cu 3d": 1, "O 2p": 1, "the rest": 4}, "shares_of_the_highest_filled_state_percent": {"Cu 3d": 63, "I 5p": 30, "N 2p": 3, "C 2p": 1, "the rest": 3}, "shares_of_the_lowest_empty_state_percent": {"N 2p": 49, "C 2p": 44, "Cu 3d": 2, "H 1s": 1, "O 2p": 1, "the rest": 4}}, "ground_state": {"method": "r²SCAN+rVV10", "program": "our DFT code", "energy_above_hull_meV_per_atom": 370, "magnetic_order": "none"}, "notes_on_the_results": {"notes": ["What a shell has below the lowest energy that is counted, as in the 2s bands of N, O and F, is left out, so its count can be short. That limit may run through a band here, so the marks and centres of O 2p and H 1s may depend on it.", "The remaining notes are on the crystal's structure and ground state.", "Its volume ends 7% smaller than in the measured structure from which it began. The calculation leaves out thermal and zero-point expansion."]}, "run_times": {"this_property": ["Our DFT code, r²SCAN+rVV10 single point with density of states (78 atoms, 3×3×3 k-mesh, 294-point k-mesh for the density of states): 6.7 min on 16 vCPUs (AMD EPYC)."]}}